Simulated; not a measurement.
{"formula": "C15H12BrNO2S", "space_group": "P-1", "property": "orbital make-up of the electronic states", "method": {"name": "r²SCAN+rVV10, with Löwdin's projections of the states", "program": "our DFT code", "known_error": "In our tests on 61 crystals, our DFT code and VASP agreed within 0.05 eV on a centre and 1 point on a share nine times in ten, but another choice of orbitals often changes a share by 10 to 60% of itself, and typically moves a centre by 0.1 eV, or by 0.3 for an early metal's d and 0.7 for a metal's p."}, "notes": ["Our DFT code projects the states on free atoms' orbitals, made orthogonal by Löwdin's method, and our own script averages over energy, so counts and shares are approximate.", "A shell's centre is the mean energy of the middle 80% of its filled states, over all its element's atoms, and its marks are the means around their 10% and 90% points. Its count includes its share of the bonds, so a formally empty shell has one too.", "Energies are from the valence-band top, and states are counted down to −12 eV. A shell may have gaps between its marks, so its centre is a mean and needn't be a level. Weight in a distant band can pull a mark far out, and the centre too.", "The shares of the highest filled and the lowest empty state are means over any states that are degenerate with them. Those within 0.3 eV can differ, since a flatter band nearby can outweigh that state.", "The rest of the states lies in shells that aren't named, such as most elements' outer s, or in no orbital, as between the atoms.", "These states are calculated without spin–orbit coupling, which would split Br 4p.", "The remaining notes are on the crystal's structure and ground state.", "In a crystal of molecules, the gap in r²SCAN+rVV10 was typically 35 to 45% narrower than by G₀W₀ in our tests."], "caution": "Some of these results are doubtful; see the notes after them.", "values": {"filled_shells": {"C 2p": {"electrons_per_atom": 2.7, "centre_eV": -5.21, "lower_mark_eV": -9.4, "upper_mark_eV": -1.5}, "H 1s": {"electrons_per_atom": 0.7, "centre_eV": -5.45, "lower_mark_eV": -9.8, "upper_mark_eV": -3.2}, "O 2p": {"electrons_per_atom": 4.2, "centre_eV": -4.46, "lower_mark_eV": -8.1, "upper_mark_eV": -1.7}, "N 2p": {"electrons_per_atom": 3.6, "centre_eV": -4.3, "lower_mark_eV": -10.2, "upper_mark_eV": -1.7}, "S 3p": {"electrons_per_atom": 3.8, "centre_eV": -3.73, "lower_mark_eV": -7.7, "upper_mark_eV": -1.3}, "Br 4p": {"electrons_per_atom": 5.0, "centre_eV": -2.83, "lower_mark_eV": -6.0, "upper_mark_eV": -1.4}}, "shares_within_0.3_eV_of_the_valence_band_top_percent": {"C 2p": 76, "N 2p": 8, "O 2p": 5, "H 1s": 4, "Br 4p": 3, "S 3p": 3, "the rest": 1}, "shares_within_0.3_eV_of_the_conduction_band_bottom_percent": {"C 2p": 73, "O 2p": 8, "S 3p": 7, "N 2p": 6, "Br 4p": 2, "H 1s": 1, "the rest": 3}, "shares_of_the_highest_filled_state_percent": {"C 2p": 77, "N 2p": 9, "O 2p": 5, "H 1s": 3, "S 3p": 2, "Br 4p": 2, "the rest": 1}, "shares_of_the_lowest_empty_state_percent": {"C 2p": 71, "O 2p": 8, "N 2p": 7, "S 3p": 7, "Br 4p": 2, "H 1s": 1, "the rest": 3}}, "structure": {"cell": {"a": 7.587, "b": 7.792, "c": 12.791, "alpha": 88.38, "beta": 86.61, "gamma": 62.69}, "sites": [["C", "2i", 0.0274, 0.1295, 0.1762], ["C", "2i", 0.0591, 0.2478, 0.1022], ["C", "2i", 0.0622, 0.689, 0.9819], ["C", "2i", 0.1178, 0.9296, 0.8325], ["C", "2i", 0.1365, 0.4549, 0.6403], ["C", "2i", 0.2136, 0.742, 0.9914], ["C", "2i", 0.2239, 0.249, 0.5971], ["C", "2i", 0.2392, 0.8642, 0.9166], ["C", "2i", 0.2659, 0.7472, 0.5201], ["C", "2i", 0.2939, 0.5076, 0.6698], ["C", "2i", 0.3393, 0.6725, 0.0806], ["C", "2i", 0.3504, 0.63, 0.6151], ["C", "2i", 0.3917, 0.3037, 0.8379], ["C", "2i", 0.4084, 0.4308, 0.7598], ["C", "2i", 0.4497, 0.5061, 0.2283], ["H", "2i", 0.0371, 0.6026, 0.0428], ["H", "2i", 0.0426, 0.5582, 0.5831], ["H", "2i", 0.0408, 0.4667, 0.71], ["H", "2i", 0.1059, 0.2086, 0.5866], ["H", "2i", 0.1358, 0.0271, 0.7761], ["H", "2i", 0.1563, 0.8947, 0.5409], ["H", "2i", 0.1767, 0.2884, 0.1094], ["H", "2i", 0.1928, 0.6834, 0.4754], ["H", "2i", 0.3026, 0.2365, 0.5211], ["H", "2i", 0.3268, 0.145, 0.651], ["H", "2i", 0.3513, 0.9117, 0.924], ["H", "2i", 0.3813, 0.7553, 0.4682], ["O", "2i", 0.281, 0.2313, 0.845], ["O", "2i", 0.4744, 0.7406, 0.0822], ["N", "2i", 0.3221, 0.5563, 0.1505], ["S", "2i", 0.4571, 0.3501, 0.3279], ["Br", "2i", 0.1908, 0.041, 0.2928]], "relaxed_in": "r²SCAN+rVV10", "starting_structure": "a measured one from the Crystallography Open Database"}, "ground_state": {"method": "r²SCAN+rVV10", "program": "our DFT code", "energy_above_hull_meV_per_atom": 233, "magnetic_order": "none"}, "notes_on_the_results": {"notes": ["What a shell has below the lowest energy that is counted, as in the 2s bands of N, O and F, is left out, so its count can be short. That limit may run through a band here, so the marks and centres of N 2p may depend on it.", "The remaining notes are on the crystal's structure and ground state.", "Its volume ends 7% smaller than in the measured structure from which it began. The calculation leaves out thermal and zero-point expansion."]}, "run_times": {"this_property": ["Our DFT code, r²SCAN+rVV10 single point with density of states (64 atoms, 48 k-points, 360-point k-mesh for the density of states): 2.2 min on 16 vCPUs (AMD EPYC)."]}}